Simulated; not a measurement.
{"formula": "HfZr2Sb3", "space_group": "Cmcm", "property": "magnetic ordering temperature, exchange couplings and magnons", "method": {"name": "r²SCAN linear response, with a classical Monte Carlo", "program": "The DFT code and UppASD 6.0.2"}, "notes": ["The spins are turned slightly, with all the electrons free to relax, and the energy is mapped on E = −Σ J e·e over pairs of unit vectors, so a positive J favours parallel spins.", "The model leaves out anisotropy, which can hold a collinear order against a small gain.", "The Curie–Weiss temperature is much rougher than an ordering temperature, and can have the wrong sign where couplings compete.", "A coupling's neighbours are the number of such pairs that an atom of its first site has, on average.", "The values leave out spin–orbit coupling."], "caution": "Some of these results are doubtful; see the notes after them.", "values": {"curie_temperature_K": null, "mean_field_temperature_K": null, "curie_weiss_temperature_K": 6.7, "model_keeps_the_order": false, "magnon_bandwidth_meV": null, "mean_spins_with_what_they_induce_μB": {"Hf": 0.08, "Zr": 0.08}, "chief_couplings": [{"pair": "Zr–Zr", "distance_Å": 3.39, "neighbours": 1, "J_meV": 0.2}, {"pair": "Zr–Zr", "distance_Å": 3.83, "neighbours": 2, "J_meV": 0.04}, {"pair": "Zr–Zr", "distance_Å": 4.0, "neighbours": 1, "J_meV": 0.38}, {"pair": "Hf–Zr", "distance_Å": 3.42, "neighbours": 4, "J_meV": 0.4}, {"pair": "Hf–Zr", "distance_Å": 3.79, "neighbours": 2, "J_meV": 0.03}, {"pair": "Hf–Zr", "distance_Å": 5.41, "neighbours": 4, "J_meV": 0.04}, {"pair": "Hf–Hf", "distance_Å": 3.83, "neighbours": 2, "J_meV": 0.07}]}, "structure": {"cell": {"a": 3.832, "b": 10.459, "c": 14.059}, "sites": [["Hf", "4c", 0, 0.1197, 0.25], ["Zr", "8f", 0, 0.4282, 0.1079], ["Sb", "4c", 0, 0.83, 0.25], ["Sb", "8f", 0, 0.1415, 0.0497]], "relaxed_in": "r²SCAN", "starting_structure": "a calculated one, made by putting other elements into a structure from the Materials Project or the Crystallography Open Database and relaxing it with the learned potential PET-OMat"}, "ground_state": {"method": "r²SCAN", "program": "dft", "energy_above_hull_meV_per_atom": 0, "magnetic_order": "ferromagnetic", "kind_of_order_is_decided_in_this_method": false}, "notes_on_the_results": {"notes": ["No d or f shell in it has a moment of over 0.25 μB, so the model takes the atoms with the largest moments for its spins. Such moments needn't act as rigid spins, so its temperatures may be far off.", "In this calculation it is a metal.", "All of one atom's couplings add up to: Hf +1.60, Zr +1.80 meV. The model fades them out between 12 and 24 Å, and each sum is of the faded ones, though the chief couplings are given whole.", "Cooled in UppASD, the model ends in a spiral with a period of about 18 Å, 0.07 meV per spin below this order. That gain is 7.9% of the cooled state's energy. In that state the Hf–Zr pairs at 3.42 Å that are parallel in this order have a mean cosine of +0.90, and the Hf–Zr pairs at 8.90 Å that are parallel in this order have a mean cosine of −0.82.", "In a classical Monte Carlo (UppASD) the cooled state orders at 4.6 K, against 7.3 K in mean field. Since that state isn't the collinear order that was calculated, neither of its temperatures is given as a value. Couplings from small turns may not hold so far from the calculated order, so they suggest only that turning some spins would lower it. Moments this small change their size as they turn, which the model leaves out, so the temperatures may be wrong by a factor of two or more.", "The response is on a k-mesh of 432 points, with a smearing of 0.1 eV.", "A metal's distant couplings converge slowly. In our test on 142 metals of up to 16 atoms, by the force theorem, a k-mesh 1.5 times as fine, with the couplings faded out by 36 Å, changed the mean-field temperature by a median 1%. It changed those stiffnesses and magnon speeds that we would give as values by a median 3%, and one in ten by over 14%, and it reversed the order's stability against small turns in 9 of the metals.", "The remaining notes are on the crystal's structure and ground state.", "The magnetic order is undecided, since the lowest states are too close to rank with confidence. DFT often gives a metal weak moments that the real one lacks, so this one's may not be real."]}, "run_times": {"this_property": ["r²SCAN single point (12 atoms, 54 k-points, spin-polarised, light settings): 19 s on 4 vCPUs (AMD EPYC).", "r²SCAN single point with exchange couplings (12 atoms, 432 k-points, spin-polarised): 62 min on 16 vCPUs (Intel Xeon).", "UppASD, classical Heisenberg Monte Carlo temperature scan with the model's ground state (6 spins and 3,712 couplings per cell, supercells of some thousands of spins): 9.5 min on 2 vCPUs (AMD EPYC).", "Together these used 17 vCPU-hours."]}}